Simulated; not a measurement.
{"formula": "Ba5Ga2Se8", "space_group": "Cmce", "property": "electric field gradients and quadrupole couplings", "method": {"name": "r²SCAN+rVV10", "program": "dft", "known_error": "In our tests on 74 crystals, 83 quadrupole couplings of various elements lay typically 10% from the measured ones, and within 25% four times in five, though small ones can be far off."}, "notes": ["The gradients are for atoms at rest. Vzz is the tensor's principal value of largest size. A coupling is the size of eQVzz/h, for the isotope's tabulated quadrupole moment Q (Stone, IAEA, INDC(NDS)-0833, 2021). A site's number counts its element's sites in the structure's order.", "The remaining notes are on the crystal's structure and ground state.", "The gap in r²SCAN+rVV10 is typically 20 to 30% too narrow, by our tests."], "caution": "Some of these results are doubtful; see the notes after them.", "structure": {"cell": {"a": 23.483, "b": 12.485, "c": 12.229}, "sites": [["Ba", "8e", 0.25, 0.2451, 0.25], ["Ba", "16g", 0.0968, 0.1575, 0.5049], ["Ba", "16g", 0.1, 0.0032, 0.8445], ["Ga", "8d", 0.2499, 0, 0], ["Ga", "8f", 0, 0.1864, 0.2299], ["Se", "8f", 0, 0.0229, 0.348], ["Se", "8f", 0, 0.1465, 0.0308], ["Se", "16g", 0.0928, 0.2448, 0.7575], ["Se", "16g", 0.1866, 0.0006, 0.6521], ["Se", "16g", 0.1873, 0.1517, 0.0016]], "relaxed_in": "r²SCAN+rVV10", "starting_structure": "a calculated one from the Materials Project"}, "values": {"sites": {"Ba1": {"Vzz_1e21_V_per_m2": 3.95, "asymmetry": 0.32, "isotope": "137Ba", "quadrupole_coupling_size_MHz": 22.5, "highest_NQR_line_MHz": 11.5}, "Ba2": {"Vzz_1e21_V_per_m2": -7.09, "asymmetry": 0.85, "isotope": "137Ba", "quadrupole_coupling_size_MHz": 40.4, "highest_NQR_line_MHz": 22.5}, "Ba3": {"Vzz_1e21_V_per_m2": 6.37, "asymmetry": 0.79, "isotope": "137Ba", "quadrupole_coupling_size_MHz": 36.4, "highest_NQR_line_MHz": 20.0}, "Ga1": {"Vzz_1e21_V_per_m2": -1.54, "asymmetry": 0.34, "Vzz_axis": "along a", "isotope": "69Ga", "quadrupole_coupling_size_MHz": 6.37, "highest_NQR_line_MHz": 3.25}, "Ga2": {"Vzz_1e21_V_per_m2": -6.36, "asymmetry": 0.23, "Vzz_axis": "along a", "isotope": "69Ga", "quadrupole_coupling_size_MHz": 26.3, "highest_NQR_line_MHz": 13.3}, "Se1": {"Vzz_1e21_V_per_m2": 19.6, "asymmetry": 0.0}, "Se2": {"Vzz_1e21_V_per_m2": 19.5, "asymmetry": 0.01}, "Se3": {"Vzz_1e21_V_per_m2": 25.2, "asymmetry": 0.14}, "Se4": {"Vzz_1e21_V_per_m2": 16.6, "asymmetry": 0.3}, "Se5": {"Vzz_1e21_V_per_m2": 17.5, "asymmetry": 0.21}}}, "ground_state": {"method": "r²SCAN+rVV10", "program": "dft", "energy_above_hull_meV_per_atom": 0, "magnetic_order": "none"}, "notes_on_the_results": {"notes": ["By Löwdin's projections, Ga1's p orbital along the axis of Vzz holds 0.61 electrons, and the two across it 0.60 each on average; Ga2's p orbital along the axis of Vzz holds 0.65 electrons, and the two across it 0.58 each on average. These counts move charge from anions to cations, so they compare only between sites with like neighbours, and to about 0.03 electron. In our tests an imbalance of under 0.2 electron followed the gradient poorly.", "Where the asymmetry is near 1, Vzz's sign and axis say little."]}, "run_times": {"this_property": ["r²SCAN+rVV10 single point with electric field gradients (60 atoms, 3×3×3 k-mesh): 58 s on 16 vCPUs (AMD EPYC).", "r²SCAN+rVV10 single point (60 atoms, 3×3×3 k-mesh): 1.8 min on 16 vCPUs (AMD EPYC).", "Together these used 44 vCPU-minutes."]}}